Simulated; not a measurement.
{"series": "exchange with a surface group, as the crystal changes (reaction: PH₃(g) + CH₃* → PH₂* + CH₄(g); face: (001)-β2(2×4); cover of the other sites: none; site: a threefold atom at the trench's edge and the dimer atom that it bears; other atom's group: H)", "what_changes": "the crystal", "about": "These values are gathered from the members' own records, and the series may have further members that aren't given here. A pair of members is compared in the methods that have both. The methods disagree on it if two put it in opposite orders, each by more than any stated margin, and it's otherwise too close to tell if one is within that margin. Signs are counted likewise. A percentage is null where the mean size is within the margin. Agreement between methods doesn't show that they're right.", "quantities": [{"quantity": "the barrier from the lowest earlier minimum on the surface to the saddle, in eV", "methods_and_checks": ["Plane-wave PAW DFT on slabs in the DFT code, with no zero-point terms. A learned potential proposed the structures, r²SCAN+rVV10 converged them, and any other method is a single point on those. This sort of step hasn't been checked against measurements. Where 17 of our saddles' energies from the gas were set against experiments, mostly for small molecules on silicon and metals, r²SCAN+rVV10 was off by 0.38 eV on average (70% of their mean size), and too low in 16. On the same structures the error was 0.30 eV (55%) in rev-vdW-DF2, 0.28 eV (51%) in RPBE. RPBE has no dispersion term, so can put a state that dispersion binds, as it does a large adsorbed molecule, far too high. The methods' agreement is therefore also counted without it."], "members": [{"member": "GaAs, at a surface Ga atom at the trench's edge", "r²SCAN+rVV10": 1.34, "HSE06-D3(BJ)": 1.39, "rev-vdW-DF2": 1.28, "RPBE": 1.34, "ωB97M-V": 1.59}, {"member": "InAs, at a surface In atom at the trench's edge", "r²SCAN+rVV10": 1.16, "HSE06-D3(BJ)": 1.23, "rev-vdW-DF2": 1.12, "RPBE": 1.21}], "agreement": {"margin": 0.03, "all methods but RPBE": {"on_each_member's_sign": {"agree": 2, "disagree": 0}, "on_each_pair's_order": {"agree": 1, "disagree": 0}}, "all methods": {"on_each_member's_sign": {"agree": 2, "disagree": 0}, "on_each_pair's_order": {"agree": 1, "disagree": 0}}, "HSE06-D3(BJ) against r²SCAN+rVV10": {"on_each_member's_sign": {"agree": 2, "disagree": 0}, "on_each_pair's_order": {"agree": 1, "disagree": 0}, "mean_difference": 0.06, "mean_absolute_difference_as_percent_of_the_mean_size": 4.8, "mean_absolute_difference_in_changes_between_members_as_percent_of_their_mean_size": 11.1}, "rev-vdW-DF2 against r²SCAN+rVV10": {"on_each_member's_sign": {"agree": 2, "disagree": 0}, "on_each_pair's_order": {"agree": 1, "disagree": 0}, "mean_difference": -0.05, "mean_absolute_difference_as_percent_of_the_mean_size": 4.0, "mean_absolute_difference_in_changes_between_members_as_percent_of_their_mean_size": 11.1}, "RPBE against r²SCAN+rVV10": {"on_each_member's_sign": {"agree": 2, "disagree": 0}, "on_each_pair's_order": {"agree": 1, "disagree": 0}, "mean_difference": 0.025, "mean_absolute_difference_as_percent_of_the_mean_size": 2.0, "mean_absolute_difference_in_changes_between_members_as_percent_of_their_mean_size": 27.8}}}, {"quantity": "the largest rise on the whole way from the reactants to the products, any desorption included, in eV", "methods_and_checks": ["Plane-wave PAW DFT on slabs in the DFT code, with no zero-point terms. A learned potential proposed the structures, r²SCAN+rVV10 converged them, and any other method is a single point on those. This sort of step hasn't been checked against measurements. Where 17 of our saddles' energies from the gas were set against experiments, mostly for small molecules on silicon and metals, r²SCAN+rVV10 was off by 0.38 eV on average (70% of their mean size), and too low in 16. On the same structures the error was 0.30 eV (55%) in rev-vdW-DF2, 0.28 eV (51%) in RPBE. RPBE has no dispersion term, so can put a state that dispersion binds, as it does a large adsorbed molecule, far too high. The methods' agreement is therefore also counted without it."], "members": [{"member": "GaAs, at a surface Ga atom at the trench's edge", "r²SCAN+rVV10": 1.34, "HSE06-D3(BJ)": 1.39, "rev-vdW-DF2": 1.28, "RPBE": 1.34, "ωB97M-V": 1.59}, {"member": "InAs, at a surface In atom at the trench's edge", "r²SCAN+rVV10": 1.16, "HSE06-D3(BJ)": 1.23, "rev-vdW-DF2": 1.12, "RPBE": 1.21}], "agreement": {"margin": 0.03, "all methods but RPBE": {"on_each_member's_sign": {"agree": 2, "disagree": 0}, "on_each_pair's_order": {"agree": 1, "disagree": 0}}, "all methods": {"on_each_member's_sign": {"agree": 2, "disagree": 0}, "on_each_pair's_order": {"agree": 1, "disagree": 0}}, "HSE06-D3(BJ) against r²SCAN+rVV10": {"on_each_member's_sign": {"agree": 2, "disagree": 0}, "on_each_pair's_order": {"agree": 1, "disagree": 0}, "mean_difference": 0.06, "mean_absolute_difference_as_percent_of_the_mean_size": 4.8, "mean_absolute_difference_in_changes_between_members_as_percent_of_their_mean_size": 11.1}, "rev-vdW-DF2 against r²SCAN+rVV10": {"on_each_member's_sign": {"agree": 2, "disagree": 0}, "on_each_pair's_order": {"agree": 1, "disagree": 0}, "mean_difference": -0.05, "mean_absolute_difference_as_percent_of_the_mean_size": 4.0, "mean_absolute_difference_in_changes_between_members_as_percent_of_their_mean_size": 11.1}, "RPBE against r²SCAN+rVV10": {"on_each_member's_sign": {"agree": 2, "disagree": 0}, "on_each_pair's_order": {"agree": 1, "disagree": 0}, "mean_difference": 0.025, "mean_absolute_difference_as_percent_of_the_mean_size": 2.0, "mean_absolute_difference_in_changes_between_members_as_percent_of_their_mean_size": 27.8}}}, {"quantity": "the saddle's energy from the gas, in eV", "methods_and_checks": ["Plane-wave PAW DFT on slabs in the DFT code, with no zero-point terms. A learned potential proposed the structures, r²SCAN+rVV10 converged them, and any other method is a single point on those. This sort of step hasn't been checked against measurements. Where 17 of our saddles' energies from the gas were set against experiments, mostly for small molecules on silicon and metals, r²SCAN+rVV10 was off by 0.38 eV on average (70% of their mean size), and too low in 16. On the same structures the error was 0.30 eV (55%) in rev-vdW-DF2, 0.28 eV (51%) in RPBE. RPBE has no dispersion term, so can put a state that dispersion binds, as it does a large adsorbed molecule, far too high. The methods' agreement is therefore also counted without it."], "members": [{"member": "GaAs, at a surface Ga atom at the trench's edge", "r²SCAN+rVV10": 0.52, "HSE06-D3(BJ)": 0.43, "rev-vdW-DF2": 0.65, "RPBE": 1.23, "ωB97M-V": 0.8}, {"member": "InAs, at a surface In atom at the trench's edge", "r²SCAN+rVV10": 0.44, "HSE06-D3(BJ)": 0.37, "rev-vdW-DF2": 0.57, "RPBE": 1.13}], "agreement": {"margin": 0.03, "all methods but RPBE": {"on_each_member's_sign": {"agree": 2, "disagree": 0}, "on_each_pair's_order": {"agree": 1, "disagree": 0}}, "all methods": {"on_each_member's_sign": {"agree": 2, "disagree": 0}, "on_each_pair's_order": {"agree": 1, "disagree": 0}}, "HSE06-D3(BJ) against r²SCAN+rVV10": {"on_each_member's_sign": {"agree": 2, "disagree": 0}, "on_each_pair's_order": {"agree": 1, "disagree": 0}, "mean_difference": -0.08, "mean_absolute_difference_as_percent_of_the_mean_size": 16.7, "mean_absolute_difference_in_changes_between_members_as_percent_of_their_mean_size": 25.0}, "rev-vdW-DF2 against r²SCAN+rVV10": {"on_each_member's_sign": {"agree": 2, "disagree": 0}, "on_each_pair's_order": {"agree": 1, "disagree": 0}, "mean_difference": 0.13, "mean_absolute_difference_as_percent_of_the_mean_size": 27.1, "mean_absolute_difference_in_changes_between_members_as_percent_of_their_mean_size": 0.0}, "RPBE against r²SCAN+rVV10": {"on_each_member's_sign": {"agree": 2, "disagree": 0}, "on_each_pair's_order": {"agree": 1, "disagree": 0}, "mean_difference": 0.7, "mean_absolute_difference_as_percent_of_the_mean_size": 145.8, "mean_absolute_difference_in_changes_between_members_as_percent_of_their_mean_size": 25.0}}}, {"quantity": "the adsorption energy, in eV", "methods_and_checks": ["Plane-wave PAW DFT on slabs in the DFT code, with no zero-point terms. A learned potential proposed the structures, r²SCAN+rVV10 converged them, and any other method is a single point on those. This sort of step hasn't been checked against measurements. Where 17 of our saddles' energies from the gas were set against experiments, mostly for small molecules on silicon and metals, r²SCAN+rVV10 was off by 0.38 eV on average (70% of their mean size), and too low in 16. On the same structures the error was 0.30 eV (55%) in rev-vdW-DF2, 0.28 eV (51%) in RPBE. RPBE has no dispersion term, so can put a state that dispersion binds, as it does a large adsorbed molecule, far too high. The methods' agreement is therefore also counted without it."], "members": [{"member": "GaAs, at a surface Ga atom at the trench's edge", "r²SCAN+rVV10": -0.82, "HSE06-D3(BJ)": -0.96, "rev-vdW-DF2": -0.63, "RPBE": -0.11, "ωB97M-V": -0.79}, {"member": "InAs, at a surface In atom at the trench's edge", "r²SCAN+rVV10": -0.72, "HSE06-D3(BJ)": -0.85, "rev-vdW-DF2": -0.55, "RPBE": -0.08}], "agreement": {"margin": 0.03, "all methods but RPBE": {"on_each_member's_sign": {"agree": 2, "disagree": 0}, "on_each_pair's_order": {"agree": 1, "disagree": 0}}, "all methods": {"on_each_member's_sign": {"agree": 2, "disagree": 0}, "on_each_pair's_order": {"agree": 0, "disagree": 0, "too_close_to_tell": 1}}, "HSE06-D3(BJ) against r²SCAN+rVV10": {"on_each_member's_sign": {"agree": 2, "disagree": 0}, "on_each_pair's_order": {"agree": 1, "disagree": 0}, "mean_difference": -0.135, "mean_absolute_difference_as_percent_of_the_mean_size": 17.5, "mean_absolute_difference_in_changes_between_members_as_percent_of_their_mean_size": 10.0}, "rev-vdW-DF2 against r²SCAN+rVV10": {"on_each_member's_sign": {"agree": 2, "disagree": 0}, "on_each_pair's_order": {"agree": 1, "disagree": 0}, "mean_difference": 0.18, "mean_absolute_difference_as_percent_of_the_mean_size": 23.4, "mean_absolute_difference_in_changes_between_members_as_percent_of_their_mean_size": 20.0}, "RPBE against r²SCAN+rVV10": {"on_each_member's_sign": {"agree": 2, "disagree": 0}, "on_each_pair's_order": {"agree": 0, "disagree": 0, "too_close_to_tell": 1}, "mean_difference": 0.675, "mean_absolute_difference_as_percent_of_the_mean_size": 87.7, "mean_absolute_difference_in_changes_between_members_as_percent_of_their_mean_size": 70.0}}}, {"quantity": "the reaction energy, in eV", "methods_and_checks": ["Plane-wave PAW DFT on slabs in the DFT code, with no zero-point terms. A learned potential proposed the structures, r²SCAN+rVV10 converged them, and any other method is a single point on those. This sort of step hasn't been checked against measurements. Where 17 of our saddles' energies from the gas were set against experiments, mostly for small molecules on silicon and metals, r²SCAN+rVV10 was off by 0.38 eV on average (70% of their mean size), and too low in 16. On the same structures the error was 0.30 eV (55%) in rev-vdW-DF2, 0.28 eV (51%) in RPBE. RPBE has no dispersion term, so can put a state that dispersion binds, as it does a large adsorbed molecule, far too high. The methods' agreement is therefore also counted without it."], "members": [{"member": "GaAs, at a surface Ga atom at the trench's edge", "r²SCAN+rVV10": -0.74, "HSE06-D3(BJ)": -0.83, "rev-vdW-DF2": -0.73, "RPBE": -0.67, "ωB97M-V": -0.68}, {"member": "InAs, at a surface In atom at the trench's edge", "r²SCAN+rVV10": -0.93, "HSE06-D3(BJ)": -1.0, "rev-vdW-DF2": -0.9, "RPBE": -0.82}], "agreement": {"margin": 0.03, "all methods but RPBE": {"on_each_member's_sign": {"agree": 2, "disagree": 0}, "on_each_pair's_order": {"agree": 1, "disagree": 0}}, "all methods": {"on_each_member's_sign": {"agree": 2, "disagree": 0}, "on_each_pair's_order": {"agree": 1, "disagree": 0}}, "HSE06-D3(BJ) against r²SCAN+rVV10": {"on_each_member's_sign": {"agree": 2, "disagree": 0}, "on_each_pair's_order": {"agree": 1, "disagree": 0}, "mean_difference": -0.08, "mean_absolute_difference_as_percent_of_the_mean_size": 9.6, "mean_absolute_difference_in_changes_between_members_as_percent_of_their_mean_size": 10.5}, "rev-vdW-DF2 against r²SCAN+rVV10": {"on_each_member's_sign": {"agree": 2, "disagree": 0}, "on_each_pair's_order": {"agree": 1, "disagree": 0}, "mean_difference": 0.02, "mean_absolute_difference_as_percent_of_the_mean_size": 2.4, "mean_absolute_difference_in_changes_between_members_as_percent_of_their_mean_size": 10.5}, "RPBE against r²SCAN+rVV10": {"on_each_member's_sign": {"agree": 2, "disagree": 0}, "on_each_pair's_order": {"agree": 1, "disagree": 0}, "mean_difference": 0.09, "mean_absolute_difference_as_percent_of_the_mean_size": 10.8, "mean_absolute_difference_in_changes_between_members_as_percent_of_their_mean_size": 21.1}}}]}